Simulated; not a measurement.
{"formula": "C10H9NO6", "space_group": "P-1", "property": "effective masses", "method": {"name": "r²SCAN+rVV10 without spin–orbit coupling or phonons, as the bare bands' conductivity masses, averaged over each edge's carriers at 300 K", "program": "The DFT code and BoltzTraP2 26.3.1"}, "notes": ["A carrier's mass is the harmonic mean over directions.", "The distance to the next band is the least at one k-point, among the states within 0.1 eV of the edge.", "A density-of-states mass gives the effective density of states at 300 K, and can lie under the conductivity mass where a band isn't parabolic.", "Values are capped at 50 mₑ. A heavier mass is only rough, and the interpolation's noise can make it far too light.", "Coordinates of k are in the reciprocal axes of the conventional cell.", "The remaining notes are on the crystal's structure and ground state.", "In a crystal of molecules, the gap in r²SCAN+rVV10 was typically 35 to 45% narrower than by G₀W₀ in our tests."], "caution": "Some of these results are doubtful; see the notes after them.", "structure": {"cell": {"a": 3.791, "b": 10.538, "c": 12.533, "alpha": 106.95, "beta": 95.31, "gamma": 92.22}, "sites": [["C", "2i", 0.0007, 0.0602, 0.2658], ["C", "2i", 0.0112, 0.2125, 0.7989], ["C", "2i", 0.1147, 0.8575, 0.1321], ["C", "2i", 0.1316, 0.0067, 0.6646], ["C", "2i", 0.1242, 0.9959, 0.1646], ["C", "2i", 0.135, 0.1449, 0.6978], ["C", "2i", 0.2441, 0.7894, 0.0229], ["C", "2i", 0.2827, 0.2161, 0.6236], ["C", "2i", 0.3489, 0.5836, 0.8967], ["C", "2i", 0.4245, 0.4242, 0.5986], ["H", "2i", 0.0126, 0.3197, 0.8239], ["H", "2i", 0.1328, 0.5714, 0.83], ["H", "2i", 0.2322, 0.9534, 0.5871], ["H", "2i", 0.2265, 0.0511, 0.1123], ["H", "2i", 0.2733, 0.3954, 0.5159], ["H", "2i", 0.4185, 0.488, 0.9057], ["H", "2i", 0.2981, 0.5948, 0.4102], ["H", "2i", 0.3963, 0.5278, 0.6431], ["H", "2i", 0.4247, 0.3629, 0.1216], ["O", "2i", 0.1562, 0.7403, 0.6206], ["O", "2i", 0.1773, 0.2651, 0.2494], ["O", "2i", 0.2335, 0.6567, 0.0025], ["O", "2i", 0.284, 0.3485, 0.6664], ["O", "2i", 0.3489, 0.8465, 0.9598], ["O", "2i", 0.3943, 0.1612, 0.5356], ["N", "2i", 0.0077, 0.2057, 0.3007]], "relaxed_in": "r²SCAN+rVV10", "starting_structure": "a measured one from the Crystallography Open Database"}, "values": {"electron_mass_mₑ": 19, "electron_masses_by_direction_mₑ": {"at 2° from a": 8.0, "at 8° from [011]": 38, "at 12° from [01−1]": "over 50"}, "electron_density_of_states_mass_mₑ": 11, "effective_density_of_conduction_states_at_300_K_per_cm3": 9.7e+20, "conduction_bottom_at": "zone-boundary point k = (0.5, 0, 0)", "distance_to_the_next_conduction_band_eV": 0.0, "hole_mass_mₑ": 7.6, "hole_masses_by_direction_mₑ": {"at 10° from [10−1]": 2.8, "at 3° from the normal to the ac plane": 34, "at 28° from the normal to the bc plane": "over 50"}, "hole_density_of_states_mass_mₑ": 13, "effective_density_of_valence_states_at_300_K_per_cm3": 1.2e+21, "valence_top_at": "near k = (0.28, −0.37, 0.53)", "distance_to_the_next_valence_band_eV": 0.0}, "ground_state": {"method": "r²SCAN+rVV10", "program": "dft", "energy_above_hull_meV_per_atom": 348, "magnetic_order": "none"}, "notes_on_the_results": {"notes": ["Electrons, whose edge lies at the zone-boundary point k = (0.5, 0, 0): 7.98 mₑ at 2° from a, 37.7 at 8° from [011] and 110 at 12° from [01−1], with a harmonic mean of 18.6. Their density-of-states mass, with all bands and valleys, is 11.5 mₑ. At the edge's own wavevector, the next band lies 0.05 eV higher. Among the states within 0.1 eV of the edge, that vertical distance falls to zero.", "Holes, whose edge lies at a point near k = (0.28, −0.37, 0.53): 2.82 mₑ at 10° from [10−1], 33.8 at 3° from the normal to the ac plane and 83 at 28° from the normal to the bc plane, with a harmonic mean of 7.58. Their density-of-states mass, with all bands and valleys, is 13.3 mₑ. At the edge's own wavevector, the next band lies 0.10 eV lower. Among the states within 0.1 eV of the edge, that vertical distance falls to zero.", "HSE06 puts the valence top at zone-boundary point k = (0.5, 0, 0), so the holes' masses may differ from these.", "The remaining notes are on the crystal's structure and ground state.", "Its volume ends 8% smaller than in the measured structure from which it began. The calculation leaves out thermal and zero-point expansion."], "on_the_method": {"known_error": "We have no test on crystals of molecules or on bands as narrow as its electrons' and holes', whose masses depend strongly on the functional, and whose real carriers often hop as small polarons."}}, "run_times": {"this_property": ["r²SCAN+rVV10 single point with band energies, 6 runs (52 atoms, 20 k-points): from 8 s (bands at 2 k-points) to 56 s (bands at 320 k-points) on 16 vCPUs, summing to 3.0 min.", "BoltzTraP2, band interpolation and Boltzmann transport (52 atoms, 9 bands, 442 irreducible k-points): 6 s on 4 vCPUs (AMD EPYC).", "Together these used 49 vCPU-minutes."]}}